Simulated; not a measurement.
{"formula": "Y2Pt9Bi", "space_group": "P4/mmm", "property": "optical response and colour of a metal", "method": {"name": "r²SCAN", "program": "dft", "known_error": "In our tests on 21 metals, its reflectance near 633 nm missed the measured one by 4 percentage points in the median, but by 19 to 28 in copper, TiN and AuAl₂, and in an earlier test by 38 in VN."}, "notes": ["The spectrum is that of independent particles, without local fields or spin–orbit coupling. The free electrons' damping isn't calculated, but taken as 0.1 eV. The transitions between bands are smeared by 0.1 eV, and their lifetimes, which would smooth peaks and dips, are left out.", "A reflectance is a flat surface's at normal incidence, and the colour is that of its mirror reflection in daylight. They and ε are means over polarisations. The film is free-standing and has that mean ε, and the sunlight is AM1.5G. The sphere is far smaller than the wavelength, and a value for a range is a mean over photon energy. The dip is the lowest clear local minimum from 390 to 750 nm, and its place is only rough.", "The lowest plasmon is taken as the first energy at which ε₁ rises through zero with an ε₂ under 2, or under 5 if that zero is sharp. The strongest peak of energy loss can lie far higher. Over 8 eV ε₁ often grazes zero, so the plasmon can be many eV wide, and another zero could have counted. Its energy hasn't been tested against measurement."], "structure": {"cell": {"a": 4.096, "c": 12.385}, "sites": [["Y", "2g", 0, 0, 0.3368], ["Pt", "1c", 0.5, 0.5, 0], ["Pt", "2e", 0, 0.5, 0.5], ["Pt", "2h", 0.5, 0.5, 0.3322], ["Pt", "4i", 0, 0.5, 0.1688], ["Bi", "1a", 0, 0, 0]], "relaxed_in": "r²SCAN", "starting_structure": "a calculated one from the Alexandria database"}, "values": {"unscreened_plasma_energy_of_free_electrons_eV": 3.06, "least_unscreened_plasma_energy_over_polarisations_eV": 2.86, "polarisation_of_plasmon_and_onset": "none, as they are those of the mean ε", "lowest_plasmon_eV": 12.77, "interband_onset_eV": null, "reflectance_percent": {"450 nm": 61, "550 nm": 54, "633 nm": 54, "650 nm": 54}, "permittivity_at_633_nm": {"ε1": 10, "ε2": 26}, "dip_in_reflectance": {"wavelength_nm": 540, "reflectance_percent": 53}, "interband_ε2": {"0.5 eV": 34, "0.75 eV": 45, "1 eV": 35, "1.25 eV": 31, "1.5 eV": 28, "2 eV": 26, "3 eV": 23, "5 eV": 11}, "colour_CIELAB": {"L*": 79, "a*": 2, "b*": -5, "C*": 5}, "sunlight_absorbed_by_an_opaque_piece_percent": 43, "daylight_through_a_10_nm_film_percent": 16, "width_of_hyperbolic_range_eV": 0.0, "absorption_of_a_small_sphere_in_water_um2_per_um3": {"400 to 700 nm": 8.9, "700 to 1350 nm": 3.8}, "mean_interband_ε2_from_800_to_2500_nm": 35}, "ground_state": {"method": "r²SCAN", "program": "dft", "energy_above_hull_meV_per_atom": 54, "magnetic_order": "none"}, "notes_on_the_results": {"notes": ["The free electrons' plasma energy is 3.06 eV (3.2 across c and 2.9 along c). The mean ε₁ first rises through zero at 0.42 eV, but with an ε₂ of 45 that is too damped to count as a plasmon. The lowest zero that is sharp, or has little loss, is the plasmon at 12.77 eV.", "Up to 8 eV, the mean ε₂ of the transitions between bands has local peaks of 45 at 0.8 eV and 30 at 2.6 eV. It is already over 1 at 0.3 eV, the lowest energy that is looked at, so no onset is given. A clear window, in which it stays under 1 just above the plasmon, is looked for only where the plasmon lies under 5 eV.", "The absorption of a small sphere of it in water has no strong, clear peak between 0.5 and 5 eV, but rises to 47 μm² per μm³ by 5 eV. The sphere's plasmon needs ε₁ near −3.5 and a small ε₂.", "From 4.86 eV to 5.20 eV, ε₁ is negative for one polarisation and positive for another, and that is the widest of several such stretches. But to count as hyperbolic it has to be larger in size than ε₂ in both, and no such range is 0.05 eV wide. Within that stretch it comes nearest at 5.00 eV, where ε is −1.2 + 11i across c and 0.83 + 9.4i along c."]}, "run_times": {"this_property": ["r²SCAN single point with independent-particle optics (12 atoms, 288 k-points, 218 bands, k·p interpolation between the k-points): 3.2 min on 4 vCPUs (AMD EPYC)."]}}